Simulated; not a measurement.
{"series": "Core levels of the products of the adsorption of SiCl4 on monoclinic HfO₂(001)", "what_changes": "how the surface is ended", "about": "These values are gathered from the members' own records, and the series may have further members that aren't given here. A pair of members is compared in the methods that have both. The methods disagree on it if two put it in opposite orders, each by more than any stated margin, and it's otherwise too close to tell if one is within that margin. Signs are counted likewise. A percentage is null where the mean size is within the margin. Agreement between methods doesn't show that they're right.", "quantities": [{"quantity": "Si 2p3/2 binding energy from the clean face's vacuum level, in eV", "methods_and_checks": ["Plane-wave PAW DFT in VASP 6.6.1, as the difference of total energies with and without a core hole, corrected on a surface for the hole's periodic images. Each functional takes the same structure, which r²SCAN+rVV10 in our DFT code relaxed, mostly from a learned potential's proposal. Each element's binding energies are tied to one measured line, so the functionals' agreement on their size shows little, and it's their changes between members that test them. The runs have a frozen core, and on our test molecules r²SCAN's 2p shifts of Al, Si, P and S were on average 6 to 7% larger than all-electron PySCF's, by up to 0.6 eV, and some metals' were off by as large a share or more. A small shift whose initial- and final-state parts nearly cancel can be off by a larger one. A member with unlike atoms of an element gives the sort that its note names. Unless the quantity names an element, that atom can be of another element from one member to the next, as the one that binds comes first. Outside metals each face has its own zero, its vacuum level, so a change of binding energy between faces includes that of their potentials, and spectra wouldn't show it as it stands. Members can differ in their site and coverage, and their own records have the known errors."], "members": [{"member": "bare monoclinic HfO₂(001)", "note": "2p3/2 of Si in Cl3Si, bonded to 3 Cl, and to O of the surface; its own record has a doubt; its sort is unchecked against measurements", "r²SCAN": 109.13, "HSE06": 109.21, "PBEsol": 108.91}, {"member": "fluorinated monoclinic HfO₂(001), with 7.6 bridging F per nm²", "note": "2p3/2 of Si in Cl3Si, bonded to 3 Cl, and to O of the surface; its sort is unchecked against measurements", "r²SCAN": 109.16, "HSE06": 109.29, "PBEsol": 108.9}], "agreement": {"margin": 0.1, "all methods": {"on_each_member's_sign": {"agree": 2, "disagree": 0}, "on_each_pair's_order": {"agree": 0, "disagree": 0, "too_close_to_tell": 1}}, "HSE06 against r²SCAN": {"on_each_member's_sign": {"agree": 2, "disagree": 0}, "on_each_pair's_order": {"agree": 0, "disagree": 0, "too_close_to_tell": 1}, "mean_difference": 0.105, "mean_absolute_difference_as_percent_of_the_mean_size": 0.1, "mean_absolute_difference_in_changes_between_members_as_percent_of_their_mean_size": null}, "PBEsol against r²SCAN": {"on_each_member's_sign": {"agree": 2, "disagree": 0}, "on_each_pair's_order": {"agree": 0, "disagree": 0, "too_close_to_tell": 1}, "mean_difference": -0.24, "mean_absolute_difference_as_percent_of_the_mean_size": 0.2, "mean_absolute_difference_in_changes_between_members_as_percent_of_their_mean_size": null}}}, {"quantity": "shift from free SiCl4's Si bonded to 4 Cl, in eV", "methods_and_checks": ["Plane-wave PAW DFT in VASP 6.6.1, as the difference of total energies with and without a core hole, corrected on a surface for the hole's periodic images. Each functional takes the same structure, which r²SCAN+rVV10 in our DFT code relaxed, mostly from a learned potential's proposal. Each element's binding energies are tied to one measured line, so the functionals' agreement on their size shows little, and it's their changes between members that test them. The runs have a frozen core, and on our test molecules r²SCAN's 2p shifts of Al, Si, P and S were on average 6 to 7% larger than all-electron PySCF's, by up to 0.6 eV, and some metals' were off by as large a share or more. A small shift whose initial- and final-state parts nearly cancel can be off by a larger one. A member with unlike atoms of an element gives the sort that its note names. Unless the quantity names an element, that atom can be of another element from one member to the next, as the one that binds comes first. Outside metals each face has its own zero, its vacuum level, so a change of binding energy between faces includes that of their potentials, and spectra wouldn't show it as it stands. Members can differ in their site and coverage, and their own records have the known errors."], "members": [{"member": "bare monoclinic HfO₂(001)", "note": "2p3/2 of Si in Cl3Si, bonded to 3 Cl, and to O of the surface; counted from free SiCl4's Si bonded to 4 Cl; its own record has a doubt; its sort is unchecked against measurements", "r²SCAN": -1.07, "HSE06": -1.07, "PBEsol": -1.08}, {"member": "fluorinated monoclinic HfO₂(001), with 7.6 bridging F per nm²", "note": "2p3/2 of Si in Cl3Si, bonded to 3 Cl, and to O of the surface; counted from free SiCl4's Si bonded to 4 Cl; its sort is unchecked against measurements", "r²SCAN": -1.04, "HSE06": -0.99, "PBEsol": -1.08}], "agreement": {"margin": 0.1, "all methods": {"on_each_member's_sign": {"agree": 2, "disagree": 0}, "on_each_pair's_order": {"agree": 0, "disagree": 0, "too_close_to_tell": 1}}, "HSE06 against r²SCAN": {"on_each_member's_sign": {"agree": 2, "disagree": 0}, "on_each_pair's_order": {"agree": 0, "disagree": 0, "too_close_to_tell": 1}, "mean_difference": 0.025, "mean_absolute_difference_as_percent_of_the_mean_size": 2.4, "mean_absolute_difference_in_changes_between_members_as_percent_of_their_mean_size": null}, "PBEsol against r²SCAN": {"on_each_member's_sign": {"agree": 2, "disagree": 0}, "on_each_pair's_order": {"agree": 0, "disagree": 0, "too_close_to_tell": 1}, "mean_difference": -0.025, "mean_absolute_difference_as_percent_of_the_mean_size": 2.4, "mean_absolute_difference_in_changes_between_members_as_percent_of_their_mean_size": null}}}, {"quantity": "Cl 2p3/2 binding energy from the clean face's vacuum level, in eV", "methods_and_checks": ["Plane-wave PAW DFT in VASP 6.6.1, as the difference of total energies with and without a core hole, corrected on a surface for the hole's periodic images. Each functional takes the same structure, which r²SCAN+rVV10 in our DFT code relaxed, mostly from a learned potential's proposal. Each element's binding energies are tied to one measured line, so the functionals' agreement on their size shows little, and it's their changes between members that test them. The runs have a frozen core, and on our test molecules r²SCAN's 2p shifts of Al, Si, P and S were on average 6 to 7% larger than all-electron PySCF's, by up to 0.6 eV, and some metals' were off by as large a share or more. A small shift whose initial- and final-state parts nearly cancel can be off by a larger one. A member with unlike atoms of an element gives the sort that its note names. Unless the quantity names an element, that atom can be of another element from one member to the next, as the one that binds comes first. Outside metals each face has its own zero, its vacuum level, so a change of binding energy between faces includes that of their potentials, and spectra wouldn't show it as it stands. Members can differ in their site and coverage, and their own records have the known errors."], "members": [{"member": "bare monoclinic HfO₂(001)", "note": "2p3/2 of Cl, bonded to 2 Hf of the surface; its own record has a doubt; its sort is unchecked against measurements", "r²SCAN": 204.72, "HSE06": 204.73, "PBEsol": 204.72}, {"member": "fluorinated monoclinic HfO₂(001), with 7.6 bridging F per nm²", "note": "2p3/2 of Cl, bonded to Hf of the surface; its sort is unchecked against measurements", "r²SCAN": 203.65, "HSE06": 203.68, "PBEsol": 203.69}], "agreement": {"margin": 0.1, "all methods": {"on_each_member's_sign": {"agree": 2, "disagree": 0}, "on_each_pair's_order": {"agree": 1, "disagree": 0}}, "HSE06 against r²SCAN": {"on_each_member's_sign": {"agree": 2, "disagree": 0}, "on_each_pair's_order": {"agree": 1, "disagree": 0}, "mean_difference": 0.02, "mean_absolute_difference_as_percent_of_the_mean_size": 0.0, "mean_absolute_difference_in_changes_between_members_as_percent_of_their_mean_size": 1.9}, "PBEsol against r²SCAN": {"on_each_member's_sign": {"agree": 2, "disagree": 0}, "on_each_pair's_order": {"agree": 1, "disagree": 0}, "mean_difference": 0.02, "mean_absolute_difference_as_percent_of_the_mean_size": 0.0, "mean_absolute_difference_in_changes_between_members_as_percent_of_their_mean_size": 3.7}}}, {"quantity": "shift from free SiCl4's Cl bonded to Si, in eV", "methods_and_checks": ["Plane-wave PAW DFT in VASP 6.6.1, as the difference of total energies with and without a core hole, corrected on a surface for the hole's periodic images. Each functional takes the same structure, which r²SCAN+rVV10 in our DFT code relaxed, mostly from a learned potential's proposal. Each element's binding energies are tied to one measured line, so the functionals' agreement on their size shows little, and it's their changes between members that test them. The runs have a frozen core, and on our test molecules r²SCAN's 2p shifts of Al, Si, P and S were on average 6 to 7% larger than all-electron PySCF's, by up to 0.6 eV, and some metals' were off by as large a share or more. A small shift whose initial- and final-state parts nearly cancel can be off by a larger one. A member with unlike atoms of an element gives the sort that its note names. Unless the quantity names an element, that atom can be of another element from one member to the next, as the one that binds comes first. Outside metals each face has its own zero, its vacuum level, so a change of binding energy between faces includes that of their potentials, and spectra wouldn't show it as it stands. Members can differ in their site and coverage, and their own records have the known errors."], "members": [{"member": "bare monoclinic HfO₂(001)", "note": "2p3/2 of Cl, bonded to 2 Hf of the surface; counted from free SiCl4's Cl bonded to Si; its own record has a doubt; its sort is unchecked against measurements", "r²SCAN": -1.99, "HSE06": -1.99, "PBEsol": -1.98}, {"member": "fluorinated monoclinic HfO₂(001), with 7.6 bridging F per nm²", "note": "2p3/2 of Cl, bonded to Hf of the surface; counted from free SiCl4's Cl bonded to Si; its sort is unchecked against measurements", "r²SCAN": -3.06, "HSE06": -3.04, "PBEsol": -3.0}], "agreement": {"margin": 0.1, "all methods": {"on_each_member's_sign": {"agree": 2, "disagree": 0}, "on_each_pair's_order": {"agree": 1, "disagree": 0}}, "HSE06 against r²SCAN": {"on_each_member's_sign": {"agree": 2, "disagree": 0}, "on_each_pair's_order": {"agree": 1, "disagree": 0}, "mean_difference": 0.01, "mean_absolute_difference_as_percent_of_the_mean_size": 0.4, "mean_absolute_difference_in_changes_between_members_as_percent_of_their_mean_size": 1.9}, "PBEsol against r²SCAN": {"on_each_member's_sign": {"agree": 2, "disagree": 0}, "on_each_pair's_order": {"agree": 1, "disagree": 0}, "mean_difference": 0.035, "mean_absolute_difference_as_percent_of_the_mean_size": 1.4, "mean_absolute_difference_in_changes_between_members_as_percent_of_their_mean_size": 4.7}}}, {"quantity": "shift from the substrate's own line, of a surface atom that the species has changed, in eV", "methods_and_checks": ["Plane-wave PAW DFT in VASP 6.6.1, as the difference of total energies with and without a core hole, corrected on a surface for the hole's periodic images. Each functional takes the same structure, which r²SCAN+rVV10 in our DFT code relaxed, mostly from a learned potential's proposal. Each element's binding energies are tied to one measured line, so the functionals' agreement on their size shows little, and it's their changes between members that test them. The runs have a frozen core, and on our test molecules r²SCAN's 2p shifts of Al, Si, P and S were on average 6 to 7% larger than all-electron PySCF's, by up to 0.6 eV, and some metals' were off by as large a share or more. A small shift whose initial- and final-state parts nearly cancel can be off by a larger one. A member with unlike atoms of an element gives the sort that its note names. Unless the quantity names an element, that atom can be of another element from one member to the next, as the one that binds comes first. Outside metals each face has its own zero, its vacuum level, so a change of binding energy between faces includes that of their potentials, and spectra wouldn't show it as it stands. Members can differ in their site and coverage, and their own records have the known errors."], "members": [{"member": "bare monoclinic HfO₂(001)", "note": "4f7/2 of surface Hf bonded to 5 O, and to Cl of the species; its own record has a doubt; its sort is unchecked against measurements", "r²SCAN": -0.17, "HSE06": -0.18, "PBEsol": -0.15}, {"member": "fluorinated monoclinic HfO₂(001), with 7.6 bridging F per nm²", "note": "4f7/2 of surface Hf bonded to 4 O and 2 F, and to Cl of the species; the mean of 1 at 0.10 and 1 at 0.62 in r²SCAN; its sort is unchecked against measurements", "r²SCAN": 0.36, "HSE06": 0.39, "PBEsol": 0.34}], "agreement": {"margin": 0.1, "all methods": {"on_each_member's_sign": {"agree": 2, "disagree": 0}, "on_each_pair's_order": {"agree": 1, "disagree": 0}}, "HSE06 against r²SCAN": {"on_each_member's_sign": {"agree": 2, "disagree": 0}, "on_each_pair's_order": {"agree": 1, "disagree": 0}, "mean_difference": 0.01, "mean_absolute_difference_as_percent_of_the_mean_size": 7.5, "mean_absolute_difference_in_changes_between_members_as_percent_of_their_mean_size": 7.5}, "PBEsol against r²SCAN": {"on_each_member's_sign": {"agree": 2, "disagree": 0}, "on_each_pair's_order": {"agree": 1, "disagree": 0}, "mean_difference": 0.0, "mean_absolute_difference_as_percent_of_the_mean_size": 7.5, "mean_absolute_difference_in_changes_between_members_as_percent_of_their_mean_size": 7.5}}}]}